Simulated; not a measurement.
{"formula": "Si", "space_group": "P6_3/mmc", "property": "point defect", "of": {"defect": "B on Si's site"}, "method": {"name": "DD-RSH-CAM supercell at one k-point, with the atoms held where r²SCAN left them after a search in PBEsol, and corrected for its size", "program": "VASP 6.6.1, with our DFT code for the band gap and the permittivities, and pydefect 0.10.1 for the correction", "known_error": "Four deep acceptors' levels were 0.4 to 1.2 eV deeper than measured."}, "notes": ["Charges from +1 to −1 were calculated, in a supercell of 48 atoms whose images lie 9.9 Å apart. There, at one mean-value k-point, away from Γ, VASP relaxed six defect structures with PBEsol, and then, with r²SCAN, the best at each charge that the defect held. A relaxation stops, often at its first step in the second functional, once it is predicted to gain under 4 meV more in the first or 8 meV in the second, and that gain is counted. One that runs out of steps may have up to 50 meV left. The size correction (after Kumagai and Oba) uses a static permittivity of 11.4 to 12.3 by axis.", "Only the nearest neighbours are listed, so longer bonds may be left out.", "A shallow level's depth isn't the hybrid's own, since the model takes its mass and permittivity from the study in r²SCAN."], "caution": "Some of these results are doubtful; see the notes after them.", "values": {"host_band_gap_eV": 0.91, "stable_charges": [0, -1], "transition_levels": [{"charges": "0/-1", "above_valence_band_eV": 0.04, "below_conduction_band_eV": 0.87, "kind": "shallow acceptor"}]}, "measured": ["Measured on Si (diamond, Fd-3m): defect level above the valence band 0.045 eV (for B, acceptor).", "Measured on Si (Fd-3m): defect level above the valence band 0.045 eV (for B, shallow acceptor).", "Measured on Si (Fd-3m): defect level above the valence band 0.045 eV (for B, acceptor, -/0)."], "structure": {"cell": {"a": 3.833, "c": 6.341}, "sites": [["Si", "4f", "1/3", "2/3", 0.0631]], "relaxed_in": "r²SCAN", "starting_structure": "a calculated one from the Materials Project"}, "ground_state": {"method": "r²SCAN", "program": "our DFT code", "energy_above_hull_meV_per_atom": 13, "magnetic_order": "none"}, "notes_on_the_results": {"notes": ["VASP then ran DD-RSH-CAM on two of the defect's structures and on the perfect cell, with the atoms held. Those are the states that were stable in r²SCAN or might become so, and the hybrid hasn't tested any other charge. The valence-band top is the perfect cell's highest level, moved by r²SCAN's step from its k-point to the true top, and the gap of 0.9 eV is DD-RSH-CAM's by our DFT code. DD-RSH-CAM's share of exact exchange falls from 100% at short range to 8% at long range, which is the inverse of the crystal's electronic permittivity, and is half way between at 0.4 Å.", "As the Fermi level rises through the gap, the defect's charge goes from 0 to −1. (0/−1) is shallow: no deeper state of its hole was found, and a hydrogen-like model with a calculated band mass of 0.39 free-electron masses binds it by roughly 0.039 eV. No positive state was found to be stable in the gap.", "Counting from the valence-band top, the study from r²SCAN's energies, in HSE06's gap of 1.0 eV, has (0/−1) shallow, about 0.039 eV from the valence-band top by a hydrogen-like model.", "At a charge of −1, it has 4 Si at 2.07 to 2.10 Å, where Si had 4 Si at 2.36 Å.", "In DD-RSH-CAM some of the charge is in a band at a charge of 0, so that state is left out.", "These further numbers aren't settled. A state at a charge of 0 isn't counted, since some of the charge is in a band. If it is counted, then by DD-RSH-CAM's own states, at 0 and −1, (0/−1) lies 0.06 eV inside the valence band. The energy of so spread a hole depends on the cell. At its one k-point, the perfect crystal's highest filled level lies 0.50 eV below the valence-band top, and the hole gains up to 0.16 eV by exchange with itself.", "The remaining notes are on the crystal's structure and ground state.", "Another structure of this formula, a measured one (COD 4104917) in space group Fd-3m, lies 13 meV per atom below the crystal.", "At its size, the gap in r²SCAN is typically 20 to 40% too narrow, by our tests, and can be under half the real one."]}, "run_times": {"this_property": ["Our DFT code, r²SCAN DFPT permittivity and Born charges with their ground state (4 atoms, 320 k-points, 1,568-point k-mesh for the density and further k-points of its own for the field's response): 56 s on 4 vCPUs (AMD EPYC).", "Our DFT code, RPA@r²SCAN dielectric matrix at one q-point with its ground state (4 atoms, 2×2×2 k-mesh, 724 empty bands, 150 eV screening cutoff): 6 s on 4 vCPUs (AMD EPYC).", "Our DFT code, DD-RSH-CAM single point (4 atoms, 245 k-points): 8 s on 16 vCPUs (AMD EPYC).", "Our DFT code, DD-RSH-CAM's screened stand-in single point with band energies (4 atoms, 245 k-points, bands at 2 k-points): 14 s on 16 vCPUs (AMD EPYC).", "Our DFT code, r²SCAN single point (4 atoms, 144 k-points): 10 s on 4 vCPUs (Intel Xeon).", "Our DFT code, HSE06 single point with band energies (4 atoms, 245 k-points, bands at 2 k-points): 12 s on 16 vCPUs (AMD EPYC).", "Our DFT code, r²SCAN single point with band energies (4 atoms, 320 k-points, bands at 4 k-points): 13 s on 4 vCPUs (Intel Xeon).", "Our DFT code, r²SCAN DFPT Γ-point phonons, permittivity and Born charges with their ground state (4 atoms, 320 k-points, 1,568-point k-mesh for the density and further k-points of its own for the field's response): 2.9 min on 4 vCPUs (Intel Xeon).", "pydefect, finite-size charge corrections, 6 runs: 2 to 3 s each on 4 vCPUs, summing to 13 s.", "Its runs, timed or not, include those on the perfect crystal, and the semilocal search for the defect's structures."]}}